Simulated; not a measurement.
{"formula": "Ca3MgMnO6", "space_group": "R-3c", "property": "refractive index and optical absorption", "method": {"name": "r²SCAN+U by independent particles, moved to HSE06's gap, without excitons, local fields, phonons or spin–orbit coupling", "program": "dft", "known_error": "We have no test on magnets, and in our tests on 54 other crystals with direct gaps over 1.2 eV, it missed the refractive index measured below the gap by 3% on average."}, "notes": ["In a magnet one shift for all transitions is crude, and those within an ion's own shell, which colour many such crystals, are missing.", "The onsets share the error of HSE06's gap. In our tests on 44 magnetic insulators of 3d metals, HSE06 missed the measured gap, mostly an edge of absorption, by 0.7 eV on average, and was usually too wide.", "The remaining notes are on the crystal's structure and ground state.", "In our tests on oxides, the gap in r²SCAN with a U missed measured ones by 0.5 eV on average, and was about as often too wide as too narrow.", "r²SCAN+U can choose the wrong magnetic order, or give one to a crystal that really has none."], "values": {"refractive_index_at_long_wavelengths": 2.01, "electronic_permittivity": 4.03, "refractive_index_at_589_nm": 2.06, "refractive_index_at_589_nm_by_polarisation": {"across c": 2.05, "along c": 2.09}, "birefringence_at_long_wavelengths": 0.038, "birefringence_at_589_nm": 0.045, "abbe_number": 24, "onset_of_direct_absorption_at_1_per_μm_eV": 4.49, "onset_above_band_gap_eV": 0.11, "onset_of_direct_absorption_at_10_per_μm_eV": 4.51, "direct_absorption_at_589_nm_per_μm": 0, "efficiency_of_an_ideal_solar_cell_0.5_μm_thick_by_direct_absorption_percent": 0.0}, "structure": {"cell": {"a": 9.13, "c": 10.518}, "sites": [["Ca", "18e", 0.3632, 0, 0.25], ["Mg", "6a", 0, 0, 0.25], ["Mn", "6b", 0, 0, 0], ["O", "36f", 0.025, 0.1774, 0.3905]], "relaxed_in": "r²SCAN+U (U = 1.7 eV on Mn)", "starting_structure": "a guess, made by putting other elements into another crystal's structure, and relaxing or resizing it with learned potentials"}, "ground_state": {"method": "r²SCAN+U", "program": "dft", "energy_above_hull_meV_per_atom": 0, "magnetic_order": "antiferromagnetic"}, "notes_on_the_results": {"notes": ["Every transition is moved up by 1.12 eV, which makes the least direct gap 4.49 eV, as in HSE06. The band gap in HSE06 is 4.38 eV, and without phonons nothing is absorbed between the two.", "The transition across r²SCAN+U's least direct gap, at Γ, is weak: its Kane energy 2|p|²/m is 0.39 eV, as a mean over polarisations (0.19 across c and 0.78 along c). Several states lie at each end, and the Kane energy is summed over those at one end. The first transition at that point whose mean Kane energy is 1 eV or more lies 0.57 eV higher. But absorption is strong just above that gap, so the transition across the least direct gap doesn't describe the edge.", "Up to 11 eV, the mean ε₂, smoothed, has peaks of 5.3 at 5.1 eV, 3.8 at 6.8 eV and 5.0 at 9.3 eV."]}, "run_times": {"this_property": ["HSE06 single point with band energies (22 atoms, 3×3×3 k-mesh, bands at 3 k-points, spin-polarised): 45 s on 16 vCPUs (AMD EPYC).", "r²SCAN+U single point with independent-particle optics, 2 runs (22 atoms, 175 k-points, spin-polarised): 30 s (1 k-point for the optics, 73 empty bands) and 8.2 min (99 empty bands) on 16 vCPUs (AMD EPYC).", "Together these used 2.5 vCPU-hours."]}}